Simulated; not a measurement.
{"formula": "RhPS", "space_group": "Pca2_1", "property": "surface energy and band edges", "of": {"face": "(1 0 0)", "termination": "PS, with Rh at 0.57 Å beneath it as cut"}, "method": {"name": "r²SCAN on a slab, with HSE06 for the band edges that are marked so", "program": "dft", "known_error": "In our tests on ten faces, ionisation energies were on average 0.4 eV off in HSE06 and 0.8 in r²SCAN, and up to 1.1 and 1.7 too low (MgO), and seven faces' affinities 0.3 and 0.4 eV off on average, and up to 0.9 and 1.2; the surface energy is untested."}, "notes": ["The band edges are the crystal's own, and leave out the face's states in the gap.", "The cut breaks 6.2 Rh–P (2.33 Å) and 6.2 Rh–S (2.43 Å) bonds per nm², for the two new faces together.", "The slab is bare and stoichiometric. A learned potential (PET-OMat) chose its cut and starting positions, from which r²SCAN relaxed it, with its middle held. A reconstruction may have been missed.", "The remaining notes are on the crystal's structure and ground state.", "The gap in r²SCAN is typically 20 to 30% too narrow, by our tests."], "structure": {"cell": {"a": 5.661, "b": 5.698, "c": 5.641}, "sites": [["Rh", "4a", 0.0091, 0.2408, 0], ["P", "4a", 0.1094, 0.1342, 0.387], ["S", "4a", 0.1096, 0.6431, 0.1043]], "relaxed_in": "r²SCAN", "starting_structure": "a calculated one from the Open Quantum Materials Database", "slab": {"atoms": 36, "thickness_A": 17.0, "surface_cell": {"a": 5.64, "b": 5.7, "gamma": 90.0}}}, "values": {"surface_energy_J_per_m2": 1.38, "ionisation_energy_eV": 5.93, "electron_affinity_eV": 4.3, "ionisation_energy_hse06_eV": 6.25, "electron_affinity_hse06_eV": 4.05, "gap_at_face_eV": 0.38, "filled_surface_states_above_valence_top_eV": 0.66, "empty_surface_states_below_conduction_bottom_eV": 0.59, "tensile_surface_stress_averaged_over_directions_N_per_m": 0.0, "outer_atoms_move_out_from_slab_middle_A": {"S": 0.01, "P": -0.1}}, "ground_state": {"method": "r²SCAN", "program": "dft", "energy_above_hull_meV_per_atom": 0, "magnetic_order": "none"}, "notes_on_the_results": {"notes": ["The band edges in HSE06 rest on its gap for the crystal, of 2.19 eV. In our tests on eight semiconductors of Ru or Ir, HSE06's gaps were 0.3 eV wider than measured on average, and r²SCAN's were the nearer in six."]}, "run_times": {"this_property": ["The learned potential PET-OMat, first guess at the structure, which DFT may not use (12 atoms): 8 s on 4 vCPUs (Intel Xeon).", "The learned potential PET-OMat, screening and relaxations of candidate slabs, 3 runs (at most 128 atoms): from 52 s (1 face) to 6.5 min (12 faces) on 16 vCPUs (AMD EPYC), summing to 8.9 min.", "r²SCAN relaxation in a fixed cell, 7 runs (cell with vacuum): from 7 s (24 atoms, 9 k-points, 5 steps) to 64 s (36 atoms, 49 k-points, 6 steps) on 16 vCPUs (Intel Xeon), summing to 3.0 min.", "r²SCAN single point, 9 runs: from 5 s (12 atoms, 80 k-points) to 23 s (36 atoms, 16 k-points, cell with vacuum) on 4 vCPUs (AMD EPYC), summing to 1.7 min.", "r²SCAN single point, 6 runs: from 18 s (36 atoms, 16 k-points, cell with vacuum) to 1.7 min (36 atoms, 100 k-points, cell with vacuum) on 16 vCPUs (Intel Xeon), summing to 4.8 min.", "r²SCAN single point with band energies, 2 runs (36 atoms, cell with vacuum): 45 s (16 k-points, bands at 28 k-points) and 83 s (25 k-points, bands at 38 k-points) on 16 vCPUs (Intel Xeon).", "r²SCAN single point with band energies, 2 runs (12 atoms, bands at 1 k-point): 4 s (36 k-points) and 5 s (54 k-points) on 4 vCPUs (AMD EPYC).", "HSE06 single point with band energies (12 atoms, 54 k-points, bands at 8 k-points): 24 s on 16 vCPUs (Intel Xeon).", "HSE06 single point, 3 runs (24 atoms, cell with vacuum): from 25 s (9 k-points) to 54 s (16 k-points) on 16 vCPUs (Intel Xeon), summing to 2.0 min.", "Together these used 5.8 vCPU-hours.", "These runs were for 3 cuts of its faces together."]}}